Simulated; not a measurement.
{"formula": "NbSe2ICl", "space_group": "P-1", "property": "refractive index and optical absorption", "method": {"name": "r²SCAN+rVV10 by independent particles, moved to HSE06's gap, without excitons, local fields, phonons or spin–orbit coupling", "program": "dft", "known_error": "In our tests on 54 crystals with direct gaps over 1.2 eV, it missed the refractive index measured below the gap by 3% on average, while Abbe numbers were about a quarter too high, and absorption near the edge was often only half the measured."}, "notes": ["Local fields would lower the index and the absorption most for light polarised perpendicular to its layers. In our tests on four layered semiconductors, that index less the one within the layers was 0.2 to 0.6 too high, so a large birefringence may be half the real one, and a small one many times too small or of the wrong sign. If p, d or f levels of I form a band edge, spin–orbit coupling mixes them, which can brighten a weak or forbidden transition, though not one that parity forbids, and can shrink the spread between polarisations.", "The onsets share the error of HSE06's gap. We have no test on such crystals, and in our tests on other compounds of early transition metals HSE06 was usually wider than the measured gap, mostly an edge of absorption, by 0.4 to 1.0 eV.", "Coordinates of k are in the reciprocal axes of the conventional cell.", "The remaining notes are on the crystal's structure and ground state.", "The gap in r²SCAN+rVV10 is typically 20 to 30% too narrow, by our tests."], "caution": "Some of these results are doubtful; see the notes after them.", "values": {"refractive_index_at_long_wavelengths": 2.66, "electronic_permittivity": 7.1, "refractive_index_at_589_nm": 2.96, "refractive_index_at_589_nm_by_polarisation": {"at 15° from c": 2.72, "at 28° from a": 3.03, "at 55° from b": 3.13}, "birefringence_at_long_wavelengths": 0.285, "birefringence_at_589_nm": 0.41, "abbe_number": null, "onset_of_direct_absorption_at_1_per_μm_eV": 2.0, "onset_above_band_gap_eV": 0.21, "onset_of_direct_absorption_at_10_per_μm_eV": 3.05, "direct_absorption_at_589_nm_per_μm": 1.5, "efficiency_of_an_ideal_solar_cell_0.5_μm_thick_by_direct_absorption_percent": 18.1}, "structure": {"cell": {"a": 6.619, "b": 6.78, "c": 7.32, "alpha": 72.36, "beta": 68.05, "gamma": 62.85}, "sites": [["Nb", "2i", 0.2499, 0.1119, 0], ["Se", "2i", 0.3947, 0.9556, 0.3249], ["Se", "2i", 0.4565, 0.2689, 0.129], ["I", "2i", 0.1693, 0.5634, 0.744], ["Cl", "2i", 0.0104, 0.8653, 0.2097]], "relaxed_in": "r²SCAN+rVV10", "starting_structure": "a calculated one, made by putting other elements into a structure from the Materials Project or the Crystallography Open Database and relaxing it with the learned potential PET-OMat"}, "ground_state": {"method": "r²SCAN+rVV10", "program": "dft", "energy_above_hull_meV_per_atom": 5, "magnetic_order": "none"}, "notes_on_the_results": {"notes": ["Every transition is moved up by 0.66 eV, which makes the least direct gap 1.95 eV, as in HSE06. The band gap in HSE06 is 1.79 eV, and without phonons nothing is absorbed between the two.", "The transition across r²SCAN+rVV10's least direct gap, at a point near k = (−0.36, 0.09, 0.32), is weak: its Kane energy 2|p|²/m is 0.05 eV, as a mean over polarisations. The first transition at that point whose mean Kane energy is 1 eV or more lies 2.53 eV higher.", "Some polarisation reaches 1 per μm at 1.96 eV, and at 2.23 eV all of them do, a spread of 0.28 eV. The first polarisation lies at 42° from b and the last nearly perpendicular to the ab plane, 63° apart.", "Up to 9 eV, the mean ε₂, smoothed by 0.1 eV, has peaks of 7.5 at 3.5 eV, 10 at 4.4 eV and 9.8 at 5.2 eV.", "Light of 589 nm lies above the direct gap, so the index there is the real part of a complex one, which we haven't tested and which can change fast with the wavelength. The mean index rises by 0.2311 from 656 to 486 nm, for an Abbe number of 8.5, which doesn't count, since the crystal absorbs at or near those wavelengths.", "Sunlight (AM1.5G) offers 19.9 mA/cm² above the band gap of 1.79 eV, of which a film 500 nm thick on a mirror, with no reflection at its front, absorbs 13.3 by direct transitions. With only the radiative loss of a perfect absorber with that gap, a film's efficiency would be 18.1%."]}, "run_times": {"this_property": ["HSE06 single point with band energies (10 atoms, 4×4×4 k-mesh, bands at 2 k-points): 18 s on 32 vCPUs (Intel Xeon).", "r²SCAN+rVV10 single point with independent-particle optics (10 atoms, 80 k-points, 128 bands, k·p interpolation between the k-points): 17 s on 16 vCPUs (AMD EPYC).", "r²SCAN+rVV10 single point with independent-particle optics (10 atoms, 80 k-points, 1 k-point for the optics, 26 empty bands): 32 s on 16 vCPUs (Intel Xeon).", "Together these used 23 vCPU-minutes."]}}